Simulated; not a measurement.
{"material": "amorphous Hf₅₄Ti₂₄Zr₂₂ oxide", "family": "amorphous high-κ oxides", "design": {"base": "Hf", "second": "Ti", "second_percent": 24, "third": "Zr", "third_percent": 22, "fourth": null, "fourth_percent": 0, "nitrogen": 0}, "nominal_atomic_percent": {"Hf": 18.0, "O": 66.67, "Ti": 8.0, "Zr": 7.33}, "method": "One cell of this glass, which learned potentials quenched from the melt and DFT then relaxed. One cell's values scatter about the glass's. Springs kept the hot anions from pairing. So fast a quench leaves more disorder than a real glass has, and the composition may really crystallise or unmix. VASP then calculated the cells in r²SCAN+rVV10 at one k-point, without spin. A cell counts as relaxed if no force is over 0.15 eV/Å. A learned potential proposes how the ions follow a strain or a field, and directions in which it slides are pinned. That can leave one cell's modulus a fifth too high. The moduli are Voigt's averages, an upper bound. Neighbours are counted within 1.32 times the cation's usual distance to its three nearest anions, and their means are over the cations. The mean bond length averages each kind of bond's median. The formation energy is from the elements' crystals and molecules, whose runs had their own cutoff and k-meshes, with no correction. The electrons' responses are plain r²SCAN's. The spectrum is of independent electrons on a finer mesh, with the empty bands raised by HSE06's shift. Tauc's line is fitted where α is 30,000 to 200,000 per cm, and no gap is given where it ends well below the cells' lowest transitions. The index is at 633 nm, from ε∞ in a finite field, with that spectrum's dispersion.", "check_against_measurements": {"summary": "Against measurements on dense films and bulk glasses of oxides and oxynitrides, this method's mean error, and its root-mean-square error in a change, were: density 1% low and 5% (45 cases); Young's modulus 18% low and 21% (29 cases); index 1% high and 3% (34 cases); dielectric constant κ 3% low and 37% (76 cases); Tauc gap 13% low and 23% (31 cases, and 1 with no value). Over amorphous materials of all sorts, they were 1% high and 2% for 50 bond lengths, and 1% high and 13% for 53 coordination numbers. No formation energy or thermal conductivity was compared.", "properties": {"density": {"bar": "met", "least_change_taken_as_resolved": "12%"}, "Young's modulus": {"bar": "missed, with an error in a change of 21% (23% among films), against a bar of 11% and 64% for predicting no change", "least_change_taken_as_resolved": "26%"}, "refractive index": {"bar": "missed, with an error in a change of 4.1% among films, against a bar of 3.5% and 19% for predicting no change", "least_change_taken_as_resolved": "7%"}, "dielectric constant κ": {"bar": "missed, with an error in a change of 37% (45% among films), against a bar of 15% and 90% for predicting no change", "least_change_taken_as_resolved": "57%"}, "Tauc gap": {"bar": "missed, with an error in a change of 23%, against a bar of 9% and 39% for predicting no change", "least_change_taken_as_resolved": "26%"}, "mean bond length": {"bar": "missed, with an error in a change of 2.7% among films, against a bar of 2% and 22% for predicting no change", "least_change_taken_as_resolved": "4%"}, "mean coordination number": {"bar": "missed, with an error in a change of 13% (15% among films), against a bar of 10% and 69% for predicting no change", "least_change_taken_as_resolved": "17%"}}}, "atoms_in_the_cell": {"Hf": 18, "O": 68, "Ti": 8, "Zr": 8}, "density_g_per_cm3": 7.445, "youngs_modulus_gpa": 158.31, "mean_coordination": 6.559, "mean_bond_length_angstrom": 2.097, "formation_energy_ev_per_atom": -3.617, "bulk_modulus_gpa": 157.925, "shear_modulus_gpa": 59.384, "failures": [], "structure_from_the_learned_potential": {"cubic_cell_side_angstrom": 10.703, "positions_angstrom": {"Hf": [[1.304, 7.014, 9.561], [4.025, 2.032, 6.036], [6.064, 3.655, 8.253], [7.403, 0.636, 7.073], [3.65, 5.578, 7.94], [10.276, 2.141, 4.73], [3.774, 9.341, 0.688], [10.072, 1.489, 1.604], [4.022, 9.217, 7.88], [9.217, 4.042, 7.601], [9.178, 5.81, 5.156], [7.293, 1.442, 3.786], [2.039, 3.654, 1.569], [3.753, 1.525, 9.426], [2.221, 0.784, 3.488], [1.859, 4.701, 4.903], [7.005, 6.915, 7.267], [7.87, 4.389, 2.187]], "O": [[4.451, 0.761, 0.497], [5.605, 2.373, 9.702], [9.424, 4.961, 1.005], [8.048, 4.433, 6.003], [5.771, 10.311, 8.063], [1.321, 5.0, 2.93], [5.482, 2.298, 4.389], [5.645, 7.901, 8.532], [4.943, 5.168, 9.483], [3.994, 3.46, 7.681], [5.982, 2.117, 6.893], [10.574, 2.665, 8.563], [0.486, 6.331, 4.973], [0.73, 10.564, 2.132], [8.386, 8.743, 3.671], [0.774, 7.392, 7.544], [3.98, 4.387, 4.426], [6.084, 9.511, 0.274], [10.06, 5.127, 9.123], [10.55, 3.995, 5.753], [3.641, 0.368, 4.854], [0.31, 3.024, 0.61], [4.487, 7.514, 0.831], [3.308, 2.324, 2.61], [8.824, 2.922, 3.226], [6.434, 2.699, 2.1], [5.477, 5.531, 6.807], [7.046, 4.748, 0.35], [8.558, 1.676, 5.642], [8.023, 2.571, 8.29], [1.71, 8.852, 4.2], [6.854, 0.165, 2.31], [2.185, 2.718, 5.292], [9.401, 0.143, 7.834], [0.672, 0.497, 4.84], [3.968, 4.456, 1.523], [8.816, 9.535, 1.157], [1.965, 8.343, 0.387], [10.406, 8.808, 5.741], [9.13, 5.756, 3.177], [3.534, 0.771, 7.511], [1.855, 5.076, 8.651], [7.252, 6.81, 5.148], [6.087, 5.143, 3.011], [2.773, 6.021, 6.118], [1.349, 5.37, 0.406], [7.618, 0.255, 9.478], [2.469, 2.852, 10.176], [3.36, 9.992, 2.523], [6.741, 10.682, 5.178], [3.287, 10.089, 9.536], [3.769, 7.038, 3.792], [5.871, 8.693, 3.368], [3.147, 7.412, 8.736], [5.293, 8.157, 5.804], [10.507, 0.492, 10.506], [2.889, 8.799, 6.323], [8.472, 1.954, 0.417], [7.298, 7.175, 1.091], [7.711, 8.997, 6.839], [0.165, 8.863, 9.304], [9.302, 0.591, 3.381], [10.233, 7.119, 0.203], [7.538, 5.221, 8.491], [9.073, 6.708, 6.99], [0.004, 7.9, 2.445], [8.164, 7.905, 9.116], [0.78, 2.355, 2.959]], "Ti": [[6.769, 9.213, 9.3], [6.942, 8.825, 4.879], [4.832, 3.388, 3.01], [9.34, 1.264, 9.33], [0.826, 3.867, 9.666], [10.668, 6.133, 1.894], [7.354, 8.83, 1.947], [1.37, 7.741, 5.842]], "Zr": [[10.413, 9.498, 3.815], [3.807, 8.958, 4.333], [5.256, 5.77, 0.704], [9.731, 8.66, 7.652], [5.168, 6.096, 4.713], [6.507, 1.058, 0.502], [8.475, 6.074, 10.268], [0.065, 9.173, 0.609]]}}, "structure_relaxed_by_dft": {"cubic_cell_side_angstrom": 10.648, "positions_angstrom": {"Hf": [[1.294, 6.975, 9.507], [3.992, 2.043, 5.982], [6.042, 3.648, 8.198], [7.36, 0.658, 7.046], [3.635, 5.558, 7.909], [10.262, 2.147, 4.724], [3.747, 9.303, 0.68], [10.011, 1.476, 1.61], [4.0, 9.198, 7.827], [9.171, 4.054, 7.529], [9.126, 5.801, 5.112], [7.27, 1.442, 3.782], [2.042, 3.608, 1.543], [3.736, 1.539, 9.352], [2.201, 0.768, 3.485], [1.841, 4.688, 4.877], [6.958, 6.883, 7.237], [7.845, 4.355, 2.162]], "O": [[4.408, 0.783, 0.498], [5.587, 2.36, 9.642], [9.402, 4.913, 0.992], [7.985, 4.397, 5.933], [5.766, 10.258, 8.011], [1.308, 4.946, 2.909], [5.454, 2.269, 4.365], [5.619, 7.874, 8.496], [4.939, 5.162, 9.43], [3.956, 3.424, 7.658], [5.938, 2.11, 6.838], [10.51, 2.667, 8.499], [0.49, 6.305, 4.905], [0.731, 10.514, 2.117], [8.326, 8.675, 3.661], [0.762, 7.338, 7.493], [3.96, 4.312, 4.463], [6.024, 9.479, 0.297], [10.028, 5.12, 9.073], [10.504, 4.021, 5.74], [3.637, 0.365, 4.835], [0.311, 2.991, 0.588], [4.441, 7.474, 0.831], [3.296, 2.299, 2.609], [8.808, 2.911, 3.217], [6.413, 2.679, 2.096], [5.449, 5.481, 6.773], [7.023, 4.705, 0.331], [8.535, 1.683, 5.626], [7.973, 2.57, 8.231], [1.7, 8.825, 4.172], [6.821, 0.157, 2.32], [2.09, 2.676, 5.25], [9.346, 0.133, 7.804], [0.66, 0.468, 4.83], [3.954, 4.422, 1.523], [8.765, 9.486, 1.172], [1.951, 8.305, 0.387], [10.331, 8.732, 5.69], [9.05, 5.754, 3.136], [3.529, 0.754, 7.451], [1.859, 5.046, 8.62], [7.21, 6.766, 5.127], [6.049, 5.11, 2.986], [2.751, 5.997, 6.096], [1.34, 5.348, 0.404], [7.572, 0.258, 9.449], [2.475, 2.857, 10.151], [3.35, 9.941, 2.515], [6.707, 10.632, 5.159], [3.27, 10.055, 9.48], [3.71, 6.963, 3.799], [5.824, 8.616, 3.347], [3.133, 7.393, 8.68], [5.27, 8.096, 5.791], [10.451, 0.492, 10.448], [2.882, 8.745, 6.271], [8.427, 1.966, 0.414], [7.223, 7.134, 1.051], [7.678, 8.921, 6.773], [0.173, 8.82, 9.248], [9.254, 0.586, 3.373], [10.181, 7.084, 0.204], [7.505, 5.194, 8.44], [9.032, 6.624, 6.968], [0.02, 7.853, 2.44], [8.128, 7.865, 9.059], [0.776, 2.331, 2.936]], "Ti": [[6.745, 9.167, 9.282], [6.902, 8.786, 4.88], [4.811, 3.365, 2.994], [9.288, 1.281, 9.282], [0.804, 3.856, 9.618], [10.633, 6.093, 1.891], [7.286, 8.785, 1.95], [1.381, 7.698, 5.794]], "Zr": [[10.344, 9.446, 3.784], [3.793, 8.907, 4.294], [5.241, 5.75, 0.711], [9.685, 8.606, 7.605], [5.148, 6.042, 4.695], [6.447, 1.069, 0.512], [8.442, 6.036, 10.207], [0.068, 9.136, 0.596]]}}, "run_times": ["melt and quench on the learned potential PET-MAD-S 1.6 (with VASP's single points, to correct its pressure), 6 runs (99 to 102 atoms): 8,014 to 10,184 s each on 4 vCPUs (AMD EPYC).", "r²SCAN+rVV10 relaxation in VASP, 6 runs (99 to 102 atoms): 538 to 1,526 s each on 16 vCPUs (AMD EPYC, Intel Xeon).", "r²SCAN response to a field in VASP, 4 runs (99 to 102 atoms): 1,146 to 3,592 s each on 16 vCPUs (AMD EPYC, Intel Xeon).", "r²SCAN+rVV10 force constants in VASP, 4 runs (99 to 102 atoms): 641 to 1,491 s each on 16 vCPUs (AMD EPYC, Intel Xeon).", "r²SCAN+rVV10 elastic constants in VASP, 5 runs (99 to 102 atoms): 1,304 to 2,618 s each on 16 vCPUs (AMD EPYC, Intel Xeon).", "HSE06 levels in VASP, 4 runs (99 to 102 atoms): 174 to 319 s each on 16 vCPUs (AMD EPYC, Intel Xeon).", "r²SCAN optical spectrum in VASP, 4 runs (99 to 102 atoms): 544 to 1,036 s each on 16 vCPUs (AMD EPYC, Intel Xeon).", "r²SCAN+rVV10 elastic constants in VASP, with no result: 1,615 s on 16 vCPUs (AMD EPYC)."]}